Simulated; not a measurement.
{"formula": "In4GeS4", "space_group": "Pa-3", "property": "surface energy and band edges", "of": {"face": "(1 1 0)", "termination": "S (out of InS3), with half a plane of In2Ge2S2 at 0.80 Å, In at 1.02 Å, In at 1.26 Å, InS2 (out of InS3) at 1.55 Å and S at 2.14 Å beneath it as cut"}, "method": {"name": "r²SCAN on a slab", "program": "dft"}, "notes": ["Those differ slightly, which adds to the error of any difference between the runs, and can by itself fail a check.", "The cut isn't flat, but goes round some atoms.", "The cut breaks 4.7 In–S (2.49 to 2.56 Å) and 1.9 In–Ge (2.63 Å) bonds per nm², for the two new faces together.", "The slab is bare and stoichiometric. A learned potential (PET-OMat) chose its cut and starting positions, from which r²SCAN relaxed it, with its middle held.", "The remaining notes are on the crystal's structure and ground state.", "The gap in r²SCAN is typically 20 to 30% too narrow, by our tests."], "caution": "Some of these results are doubtful; see the notes after them.", "structure": {"cell": {"a": 12.304}, "sites": [["In", "8c", 0.2237, 0.2237, 0.2237], ["In", "24d", 0.0355, 0.5603, 0.7256], ["Ge", "8c", 0.1009, 0.1009, 0.1009], ["S", "8c", 0.4234, 0.4234, 0.4234], ["S", "24d", 0.0771, 0.7464, 0.1691]], "relaxed_in": "r²SCAN", "starting_structure": "a measured one from the Crystallography Open Database", "slab": {"atoms": 216, "thickness_A": 26.1, "surface_cell": {"a": 12.3, "b": 17.4, "gamma": 90.0}}}, "values": {"surface_energy_J_per_m2": null, "ionisation_energy_eV": null, "electron_affinity_eV": null}, "ground_state": {"method": "r²SCAN", "program": "dft", "energy_above_hull_meV_per_atom": 0, "magnetic_order": "none"}, "notes_on_the_results": {"notes": ["More than 3.5 Å below the face, neighbouring atoms move 0.6 Å against each other as the slab relaxes, so it may no longer be a piece of this crystal. So its figures are unreliable, and none is given as a value."], "on_the_method": {"known_error": "None applies, since it gives no value."}}, "run_times": {"this_property": ["The learned potential PET-OMat, first guess at the structure, which DFT may not use (72 atoms): 16 s on 4 vCPUs (AMD EPYC).", "The learned potential PET-OMat, screening and relaxations of candidate slabs, 5 runs: from 15 s (at most 128 atoms) to 10 min (at most 200 atoms, 4 faces) on 16 vCPUs, summing to 17 min.", "r²SCAN relaxation in a fixed cell, 10 runs (cell with vacuum): from 60 s (72 atoms, 4 k-points, 5 steps) to 15 min (216 atoms, 4 k-points, 10 steps) on 16 vCPUs, summing to 55 min.", "r²SCAN relaxation in a fixed cell (144 atoms, 9 k-points, cell with vacuum, 7 steps): 11 s on one H100 GPU.", "r²SCAN single point, 14 runs: from 25 s (72 atoms, 16 k-points) to 11 min (216 atoms, 16 k-points, cell with vacuum) on 16 vCPUs, summing to 46 min.", "r²SCAN single point, 4 runs (72 atoms): from 42 s (1 k-point, cell with vacuum) to 5.7 min (12 k-points) on 4 vCPUs (AMD EPYC), summing to 8.3 min.", "r²SCAN single point, 2 runs: 7 s (144 atoms, 16 k-points, cell with vacuum) and 11 s (72 atoms, 160 k-points) on one H100 GPU.", "r²SCAN single point with band energies, 7 runs: from 19 s (72 atoms, 4 k-points, bands at 1 k-point) to 15 min (216 atoms, 6 k-points, bands at 14 k-points, cell with vacuum) on 16 vCPUs, summing to 56 min.", "HSE06 single point (72 atoms, 4 k-points): 35 s on 32 vCPUs (AMD EPYC).", "HSE06 single point, 2 runs (72 atoms, 1 k-point, cell with vacuum): 5.2 to 6.6 min each on 16 vCPUs (AMD EPYC).", "HSE06 single point (144 atoms, 1 k-point, cell with vacuum): 26 min on 32 vCPUs (Intel Xeon).", "Together these used 64 vCPU-hours and 29 s of an H100.", "These runs were for 6 cuts of its faces together."]}}